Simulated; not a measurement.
{"formula": "Ca2PuTe3", "space_group": "Immm", "property": "relaxed structure and formation energy", "method": {"name": "r²SCAN+rVV10", "program": "dft", "known_error": "On compounds of Pa to Cm in our tests, with or without rVV10, it missed over 50 measured formation enthalpies by 0.07 to 0.08 eV per atom and 147 volumes by 2.2% on average."}, "notes": ["A learned potential took the relaxation's first steps, and DFT finished it. No distortion of lower symmetry was looked for, except any that an order of spins or orbitals brings, so the crystal may be unstable against one.", "The values with spin–orbit coupling rest on a further run, with no atom moved and the spins started along c. All the others leave it out. With Pa to Cm we haven't tested the coupling's effect on the formation energy against measurement, and it can differ much between functionals and between programs.", "The hull is built from a list of measured and predicted phases of these elements, in the same method. Most of those were relaxed by a learned potential and then loosely by DFT, which in a few left the potential's cell as it was.", "In our tests the cohesive energies of Th to Cm missed by up to 1 eV per atom.", "The density takes Pu's mass number as 244.", "The states at the Fermi level are averaged over about 0.1 eV.", "A label such as Te1 counts that element's sites, in the structure's order.", "Our list of phases has no other structure of this formula, so none was compared.", "A partly filled 5f shell has several states in r²SCAN, and a calculation can end in one that is up to 0.1 eV per atom above the lowest, with another gap and another ranking of the magnetic orders. In our tests, r²SCAN's volumes for metals with moments on plutonium ran from 6% too small to 10% too large.", "The moments on plutonium are the spins alone, without the orbital moment, which opposes the spin and is usually as large or larger. The real moments on plutonium, and their order, may be quite different, and in many such metals they vanish. With five 5f electrons plutonium's real moment is about 1 μB at most, and with six it is zero, so a larger spin here doesn't mean a larger real moment.", "Plutonium has no stable isotope, so this crystal is radioactive.", "DFT can miss strong correlation in the 5f bands of plutonium, so the real states at the Fermi level may be quite different.", "r²SCAN+rVV10 can give a metal moments that are too large, or that the real one lacks, and can choose the wrong order."], "caution": "Some of these results are doubtful; see the notes after them.", "values": {"formation_energy_eV_per_atom": -1.735, "energy_above_hull_meV_per_atom": 32, "cohesive_energy_eV_per_atom": 4.34, "band_gap_eV": 0.0, "states_at_fermi_level_per_eV_per_atom": 0.3, "unenhanced_sommerfeld_coefficient_mJ_per_K2_per_mol_of_atoms": 0.72, "density_g_per_cm3": 6.1, "volume_Å3_per_atom": 32.07, "magnetic_order": "antiferromagnetic", "kind_of_order_is_decided_in_this_method": false, "net_moment_μB_per_formula_unit": 0.0, "formation_energy_with_spin_orbit_eV_per_atom": -1.691, "band_gap_with_spin_orbit_eV": 0.0, "states_at_fermi_level_with_spin_orbit_per_eV_per_atom": 0.54, "dimensions_of_bonding": 3, "is_polar": false, "nearest_neighbours_Å": {"Ca–Te": 3.16, "Pu–Te": 3.18}, "neighbours": {"Ca": "6 Te (2 at 3.16, 2 at 3.17 and 2 at 3.18 Å) [CaTe₆ octahedron]", "Pu": "6 Te (2 at 3.18 and 4 at 3.19 Å) [PuTe₆ octahedron]", "Te1": "4 Ca at 3.17 Å and 2 Pu at 3.18 Å", "Te2": "4 Ca (2 at 3.16 and 2 at 3.18 Å) and 2 Pu at 3.19 Å"}, "lowest_mixture_of_other_formulas": [{"formula": "CaTe", "space_group": "Fm-3m", "share_of_atoms": 0.667, "formation_energy_eV_per_atom": -1.927, "structure_is_from": "the Materials Project"}, {"formula": "PuTe", "space_group": "Fm-3m", "share_of_atoms": 0.333, "formation_energy_eV_per_atom": -1.446, "structure_is_from": "the Materials Project"}], "energy_above_that_mixture_meV_per_atom": 32}, "structure": {"cell": {"a": 4.477, "b": 6.365, "c": 13.507}, "sites": [["Ca", "4i", 0, 0, 0.3337], ["Pu", "2a", 0, 0, 0], ["Te", "2d", 0.5, 0, 0.5], ["Te", "4j", 0.5, 0, 0.1686]], "relaxed_in": "r²SCAN+rVV10", "before_relaxation": {"source": "a calculated one from the Alexandria database", "space_group": "Immm", "cell": {"a": 4.499, "b": 6.371, "c": 13.53}, "sites": [["Ca", "4i", 0, 0, 0.3332], ["Pu", "2a", 0, 0, 0], ["Te", "2d", 0.5, 0, 0.5], ["Te", "4j", 0.5, 0, 0.1664]]}}, "notes_on_the_results": {"notes": ["Through its 6 Te, Ca shares edges with 7 Ca and 5 Pu, and corners with 4 Ca (Ca–Te–Ca 179 to 180°) and 2 Pu. Through its 6 Te, Pu shares edges with 10 Ca and 2 Pu, and corners with 4 Ca and 2 Pu (Pu–Te–Pu 180°).", "The formation energy is relative to fcc Ca, distorted δ-Pu (not its usual form, antiferromagnetic in r²SCAN+rVV10, unlike the real metal) and trigonal Te.", "The magnetic order is undecided, since the lowest states are too close to rank with confidence.", "Spin–orbit coupling's change in the states at the Fermi level is so large that it may come from a sharp peak in the density of states, and is then unreliable."]}, "run_times": {"relaxation_and_ground_state": ["The learned potential PET-OMat, first guess at the structure, which DFT may not use (6 atoms): 12 s on 4 vCPUs (AMD EPYC).", "r²SCAN+rVV10 single point, 5 runs (6 atoms, spin-polarised): from 62 s to 76 s (both of those: 240 k-points, light settings) on 4 vCPUs (Intel Xeon), summing to 5.8 min.", "r²SCAN+rVV10 single point, 11 runs (spin-polarised): from 13 s (6 atoms, 320 k-points, light settings) to 9.8 min (24 atoms, 120 k-points) on 16 vCPUs (Intel Xeon), summing to 28 min.", "r²SCAN+rVV10 relaxation (6 atoms, 192 k-points, spin-polarised, 6 steps): 95 s on 16 vCPUs (Intel Xeon).", "r²SCAN+rVV10 single point with band energies (24 atoms, 120 k-points, bands at 84 k-points, spin-polarised): 10 min on 16 vCPUs (Intel Xeon).", "r²SCAN+rVV10 single point with density of states (24 atoms, 30 k-points, 240-point k-mesh for the density of states, spin-polarised): 17 min on 16 vCPUs (Intel Xeon).", "r²SCAN+rVV10+SOC single point with density of states (24 atoms, 30 k-points, 240-point k-mesh for the density of states): 44 min on 16 vCPUs (Intel Xeon).", "Together these used 27 vCPU-hours."]}}